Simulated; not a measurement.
{"formula": "LiCN", "space_group": "Pnma", "property": "Bader charges", "method": {"name": "r²SCAN, with Bader's analysis of the density", "program": "our DFT code", "known_error": "In our tests on over 100 crystals, our DFT code's and VASP's mean charges of an element differed by 0.01 e in the median, and by about 0.3 e at most, in perchlorates, where our DFT code's match a calculation with all the electrons."}, "notes": ["A Bader charge is not an oxidation state: in a salt it's usually smaller, and in an alloy it also counts how the atoms share the space.", "Our own script averages the atoms' charges, and gives any maximum of the density on a bond between two like atoms of a non-metal or metalloid to those atoms.", "The remaining notes are on the crystal's structure and ground state.", "The gap in r²SCAN is typically 20 to 30% too narrow, by our tests."], "values": {"mean_charges_e": {"Li": 0.9, "C": 0.78, "N": -1.68}, "mean_basin_volumes_Å3": {"Li": 3.5, "C": 19.0, "N": 22.6}}, "structure": {"cell": {"a": 8.694, "b": 3.66, "c": 6.582}, "sites": [["Li", "4c", 0.1241, 0.25, 0.024], ["C", "4c", 0.3062, 0.25, 0.2387], ["N", "4c", 0.4052, 0.25, 0.3585]], "relaxed_in": "r²SCAN", "starting_structure": "a measured one from the Crystallography Open Database"}, "ground_state": {"method": "r²SCAN", "program": "our DFT code", "energy_above_hull_meV_per_atom": 308, "magnetic_order": "none"}, "notes_on_the_results": {"notes": ["The basins leave out 14% of the cell, where the density is under 0.001 electrons per bohr³."]}, "run_times": {"this_property": ["Our DFT code, r²SCAN single point with Bader charges (12 atoms, 168 k-points): 12 s on 4 vCPUs (AMD EPYC)."]}}